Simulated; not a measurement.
{"material": "amorphous Ta₅₉Ti₃₁Hf₁₀ oxide", "family": "optical oxide films and glasses", "design": {"base": "Ta", "second": "Ti", "second_percent": 31, "third": "Hf", "third_percent": 10, "fourth": null, "fourth_percent": 0}, "nominal_atomic_percent": {"Hf": 3.03, "O": 69.65, "Ta": 17.91, "Ti": 9.41}, "method": "One cell of this glass, which learned potentials quenched from the melt and DFT then relaxed. One cell's values scatter about the glass's. Springs kept the hot anions from pairing. So fast a quench leaves more disorder than a real glass has, and the composition may really crystallise or unmix. VASP then calculated the cells in r²SCAN+rVV10 at one k-point, without spin. A cell counts as relaxed if no force is over 0.15 eV/Å. A learned potential proposes how the ions follow a strain or a field, and directions in which it slides are pinned. That can leave one cell's modulus a fifth too high. The moduli are Voigt's averages, an upper bound. Neighbours are counted within 1.32 times the cation's usual distance to its three nearest anions, and their means are over the cations. The mean bond length averages each kind of bond's median. The formation energy is from the elements' crystals and molecules, whose runs had their own cutoff and k-meshes, with no correction. The electrons' responses are plain r²SCAN's. The spectrum is of independent electrons on a finer mesh, with the empty bands raised by HSE06's shift. Tauc's line is fitted where α is 30,000 to 200,000 per cm, and no gap is given where it ends well below the cells' lowest transitions. The index is at 633 nm, from ε∞ in a finite field, with that spectrum's dispersion.", "check_against_measurements": {"summary": "Against measurements on dense films and bulk glasses of oxides and oxynitrides, this method's mean error, and its root-mean-square error in a change, were: density 1% low and 5% (45 cases); Young's modulus 18% low and 21% (29 cases); index 1% high and 3% (34 cases); dielectric constant κ 3% low and 37% (76 cases); Tauc gap 13% low and 23% (31 cases, and 1 with no value). Over amorphous materials of all sorts, they were 1% high and 2% for 50 bond lengths, and 1% high and 13% for 53 coordination numbers. No formation energy or thermal conductivity was compared.", "properties": {"density": {"bar": "met", "least_change_taken_as_resolved": "12%"}, "Young's modulus": {"bar": "missed, with an error in a change of 21% (23% among films), against a bar of 11% and 64% for predicting no change", "least_change_taken_as_resolved": "26%"}, "refractive index": {"bar": "missed, with an error in a change of 4.1% among films, against a bar of 3.5% and 19% for predicting no change", "least_change_taken_as_resolved": "7%"}, "dielectric constant κ": {"bar": "missed, with an error in a change of 37% (45% among films), against a bar of 15% and 90% for predicting no change", "least_change_taken_as_resolved": "57%"}, "Tauc gap": {"bar": "missed, with an error in a change of 23%, against a bar of 9% and 39% for predicting no change", "least_change_taken_as_resolved": "26%"}, "mean bond length": {"bar": "missed, with an error in a change of 2.7% among films, against a bar of 2% and 22% for predicting no change", "least_change_taken_as_resolved": "4%"}, "mean coordination number": {"bar": "missed, with an error in a change of 13% (15% among films), against a bar of 10% and 69% for predicting no change", "least_change_taken_as_resolved": "17%"}}}, "atoms_in_the_cell": {"Hf": 3, "O": 69, "Ta": 18, "Ti": 9}, "density_g_per_cm3": 6.746, "youngs_modulus_gpa": 104.197, "mean_coordination": 5.567, "mean_bond_length_angstrom": 1.952, "formation_energy_ev_per_atom": -3.161, "static_dielectric_constant": 20.274, "refractive_index": 2.172, "tauc_gap_ev": 4.47, "bulk_modulus_gpa": 81.633, "shear_modulus_gpa": 40.472, "electronic_dielectric_constant": 4.51, "hse06_gap_between_levels_at_gamma_ev": 4.54, "failures": [], "structure_from_the_learned_potential": {"cubic_cell_side_angstrom": 11.05, "positions_angstrom": {"Hf": [[9.946, 3.939, 10.626], [7.169, 5.165, 8.069], [3.326, 5.821, 3.556]], "O": [[8.467, 4.377, 2.923], [8.375, 7.665, 3.158], [2.126, 3.981, 7.527], [8.405, 9.553, 1.093], [8.069, 3.96, 9.611], [10.179, 9.929, 2.999], [0.297, 10.284, 8.787], [0.269, 7.273, 8.462], [3.396, 5.9, 8.179], [10.364, 1.801, 2.582], [6.421, 8.048, 0.571], [5.346, 4.01, 7.302], [0.422, 3.523, 0.84], [3.646, 2.385, 6.055], [0.67, 5.957, 6.665], [7.073, 6.078, 4.92], [4.109, 1.968, 8.739], [4.0, 0.746, 0.682], [2.122, 7.456, 4.015], [4.569, 6.085, 1.692], [1.941, 1.728, 10.26], [2.096, 6.189, 1.708], [4.884, 7.247, 3.675], [8.817, 6.266, 7.636], [8.708, 2.22, 4.573], [3.77, 8.542, 7.804], [8.551, 2.605, 0.71], [2.22, 4.747, 5.044], [7.934, 0.547, 2.678], [3.912, 7.328, 10.553], [9.588, 8.849, 7.42], [9.903, 2.01, 9.547], [8.854, 8.438, 9.773], [9.88, 5.95, 5.125], [10.991, 7.425, 2.506], [2.823, 10.738, 5.821], [0.029, 4.405, 9.068], [8.376, 9.957, 4.931], [1.77, 1.259, 1.898], [0.198, 4.474, 3.425], [6.124, 1.876, 5.451], [3.977, 6.304, 5.7], [0.205, 0.193, 5.444], [6.338, 2.678, 2.826], [6.243, 9.322, 2.865], [7.494, 0.148, 10.242], [4.056, 0.936, 3.467], [6.931, 1.941, 8.279], [5.822, 2.403, 10.766], [3.794, 9.288, 1.694], [1.636, 6.016, 10.366], [0.345, 8.381, 10.935], [1.159, 1.442, 7.693], [1.508, 2.215, 4.344], [2.896, 3.866, 2.544], [9.971, 5.803, 0.331], [10.856, 8.531, 5.338], [6.054, 8.803, 9.231], [4.622, 4.271, 4.511], [10.956, 0.108, 0.186], [5.975, 5.852, 9.554], [5.16, 0.04, 7.321], [1.583, 10.061, 2.772], [9.176, 0.654, 7.038], [10.8, 3.227, 6.16], [5.487, 8.926, 5.608], [3.562, 4.036, 10.823], [6.017, 6.748, 7.269], [8.037, 3.776, 6.825]], "Ta": [[8.115, 9.615, 2.953], [9.124, 2.423, 6.315], [5.358, 1.888, 7.262], [0.094, 0.175, 2.011], [0.421, 6.773, 0.817], [0.424, 1.008, 9.432], [8.293, 2.413, 2.664], [5.141, 8.061, 1.926], [7.483, 2.071, 10.132], [1.399, 5.522, 8.474], [3.644, 4.581, 6.537], [4.915, 7.301, 8.913], [5.008, 2.479, 4.097], [9.812, 10.136, 6.042], [1.778, 1.231, 5.905], [7.424, 9.293, 10.515], [1.204, 3.121, 2.532], [3.797, 2.22, 10.528]], "Ti": [[0.378, 4.698, 5.232], [10.603, 8.708, 9.286], [5.643, 7.122, 5.452], [10.136, 7.059, 6.775], [3.241, 11.047, 2.151], [0.769, 8.526, 3.708], [3.356, 5.787, 0.331], [4.223, 9.731, 6.59], [8.496, 5.985, 3.848]]}}, "structure_relaxed_by_dft": {"cubic_cell_side_angstrom": 10.945, "positions_angstrom": {"Hf": [[9.766, 3.962, 10.552], [7.119, 5.208, 7.955], [3.367, 5.786, 3.556]], "O": [[8.298, 4.358, 2.872], [8.299, 7.599, 3.125], [2.118, 3.906, 7.394], [8.631, 9.463, 1.184], [8.012, 3.971, 9.408], [10.003, 9.986, 3.416], [0.566, 10.179, 8.816], [0.407, 7.193, 8.342], [3.369, 5.865, 8.142], [10.232, 1.906, 2.583], [6.629, 7.786, 0.674], [5.259, 3.922, 7.329], [0.418, 3.567, 0.845], [3.578, 2.467, 5.85], [0.631, 5.757, 6.608], [7.039, 6.157, 4.958], [3.869, 1.812, 8.42], [3.878, 0.72, 0.616], [2.245, 7.47, 3.911], [4.57, 5.82, 1.732], [1.843, 1.749, 10.184], [2.108, 5.873, 1.749], [4.944, 7.198, 3.557], [8.769, 6.305, 7.605], [8.478, 2.188, 4.513], [3.742, 8.541, 7.904], [8.361, 2.62, 0.641], [2.223, 4.801, 4.984], [7.875, 0.533, 2.581], [4.061, 7.298, 10.731], [9.717, 8.872, 7.282], [9.663, 1.978, 9.423], [8.893, 8.334, 9.649], [9.778, 5.808, 5.084], [10.918, 7.343, 2.492], [2.978, 10.821, 6.037], [0.071, 4.301, 9.07], [8.066, 9.741, 4.961], [1.58, 1.199, 2.016], [0.19, 4.525, 3.358], [5.867, 1.808, 5.265], [3.951, 6.375, 5.677], [0.491, 0.026, 5.326], [6.115, 2.622, 2.716], [6.112, 9.305, 2.642], [7.567, 0.105, 10.141], [3.838, 0.81, 3.445], [7.173, 1.932, 7.867], [5.766, 2.241, 10.28], [3.719, 9.135, 1.674], [1.716, 5.965, 10.298], [0.424, 8.26, 10.847], [1.011, 1.505, 7.633], [1.16, 2.509, 4.555], [3.034, 3.433, 2.773], [9.83, 5.823, 0.316], [10.762, 8.279, 5.231], [6.061, 8.746, 9.352], [4.686, 4.351, 4.544], [10.686, 0.176, 0.205], [5.86, 5.755, 9.483], [5.431, 0.026, 7.426], [1.407, 9.87, 2.518], [9.251, 0.591, 6.784], [10.354, 3.265, 6.305], [5.351, 8.977, 5.5], [3.56, 3.892, 10.692], [5.971, 6.847, 7.258], [7.712, 3.987, 6.481]], "Ta": [[7.924, 9.504, 3.014], [8.703, 2.434, 6.307], [5.336, 1.871, 7.078], [10.834, 0.158, 2.053], [0.465, 6.648, 0.819], [0.347, 1.007, 9.395], [8.067, 2.419, 2.617], [5.081, 7.855, 1.733], [7.537, 1.982, 9.84], [1.408, 5.421, 8.397], [3.65, 4.602, 6.455], [4.918, 7.307, 8.91], [4.651, 2.539, 3.886], [9.761, 10.024, 5.741], [1.745, 1.307, 5.953], [7.559, 9.151, 10.565], [1.117, 3.084, 2.532], [3.77, 2.098, 10.253]], "Ti": [[0.377, 4.445, 5.193], [10.644, 8.636, 9.151], [5.587, 7.193, 5.394], [10.11, 6.976, 6.658], [3.119, 10.852, 2.066], [0.813, 8.424, 3.665], [3.391, 5.622, 0.332], [4.294, 9.754, 6.716], [8.409, 5.932, 3.846]]}}, "run_times": ["melt and quench on the learned potential PET-MAD-S 1.6 (with VASP's single points, to correct its pressure), 6 runs (99 to 102 atoms): 4,042 to 11,151 s each on 4 vCPUs (AMD EPYC, Intel Xeon).", "r²SCAN+rVV10 relaxation in VASP, 6 runs (99 to 102 atoms): 1,015 to 2,663 s each on 16 vCPUs (AMD EPYC, Intel Xeon).", "r²SCAN response to a field in VASP, 4 runs (99 to 102 atoms): 1,515 to 3,978 s each on 16 vCPUs (AMD EPYC, Intel Xeon).", "r²SCAN response to a field in VASP (again, by damped steps, as the Born charges had missed their sum rule), 2 runs (99 to 102 atoms): 2,876 to 5,661 s each on 16 vCPUs (AMD EPYC, Intel Xeon).", "r²SCAN+rVV10 force constants in VASP, 4 runs (99 to 102 atoms): 623 to 1,446 s each on 16 vCPUs (AMD EPYC, Intel Xeon).", "r²SCAN+rVV10 elastic constants in VASP, 6 runs (99 to 102 atoms): 1,005 to 1,626 s each on 16 vCPUs (AMD EPYC, Intel Xeon).", "HSE06 levels in VASP, 4 runs (99 to 102 atoms): 286 to 393 s each on 16 vCPUs (AMD EPYC, Intel Xeon).", "r²SCAN optical spectrum in VASP, 4 runs (99 to 102 atoms): 737 to 927 s each on 16 vCPUs (AMD EPYC, Intel Xeon)."]}